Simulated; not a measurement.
{"formula": "Na2CeMnSe4", "space_group": "P2/m", "property": "magnetic ground state among collinear orders", "method": {"name": "r²SCAN", "program": "dft", "known_error": "On insulators without a U in our tests, it told rightly whether a magnet has a net moment or is an antiferromagnet in 124 of 135, missed measured ordered moments by 0.4 μB on average, and gave an order to 9 of 22 that really have none. Its competing phases and elements may have used any of our builds. Put on one zero, their energies agreed within 0.13 meV per atom in nine of ten, but about one magnetic run in fifty ended in another state."}, "notes": ["The moments are spins alone, and a site's is that within a sphere whose radius is about 0.4 of its atom's shortest bond.", "r²SCAN leaves the 4f electron of trivalent Ce at the Fermi level, which can make an insulator a metal. A partly filled 4f shell has several states in r²SCAN, and a calculation can end in one that is up to 0.1 eV per atom above the lowest."], "caution": "Some of these results are doubtful; see the notes after them.", "values": {"magnetic_order": "antiferromagnetic", "kind_of_order_is_decided_in_this_method": true, "net_moment_μB_per_formula_unit": 0.0, "site_moments_μB": {"Mn": [4.43, -4.43]}, "list_of_orders": [{"order": "the ground state's order (spins opposed in all of the Mn–Mn pairs at 4.12 Å, none at 6.92 Å and none at 7.30 Å)", "energy_meV_per_magnetic_atom": -1.2}, {"order": "spins opposed in none of the Mn–Mn pairs at 4.12 Å, all at 6.92 Å and all at 7.30 Å", "energy_meV_per_magnetic_atom": -1.2}, {"order": "spins opposed in all of the Mn–Mn pairs at 4.12 Å, none at 6.92 Å and all at 7.30 Å", "energy_meV_per_magnetic_atom": -0.9}, {"order": "spins opposed in none of the Mn–Mn pairs at 4.12 Å, all at 6.92 Å and none at 7.30 Å", "energy_meV_per_magnetic_atom": -0.9}, {"order": "parallel spins", "energy_meV_per_magnetic_atom": 0}]}, "structure": {"cell": {"a": 6.906, "b": 4.125, "c": 7.296, "beta": 108.8}, "sites": [["Na", "1a", 0, 0, 0], ["Na", "1e", 0.5, 0.5, 0], ["Ce", "1f", 0, 0.5, 0.5], ["Mn", "1g", 0.5, 0, 0.5], ["Se", "2m", 0.2517, 0, 0.7309], ["Se", "2n", 0.2687, 0.5, 0.2803]], "relaxed_in": "r²SCAN", "starting_structure": "a calculated one from the Alexandria database"}, "ground_state": {"method": "r²SCAN", "program": "dft", "energy_above_hull_meV_per_atom": 26}, "notes_on_the_results": {"notes": ["By their coarse meshes of k-points, the list's energies can be several meV off.", "Spins are opposed in all of the Mn–Mn pairs at 4.12 Å. The spins form alternating (010) layers, 4.1 Å apart.", "This is the lowest state found from ten collinear starts. The list's distances and energies, per Mn, are from rougher runs with fewer k-points, on the structure relaxed from parallel spins. With the two compared states relaxed and with the full k-points, this state lies 1.3 meV per Mn below parallel spins. The list leaves out further states, from +0.2 up.", "Without a U, the gap in r²SCAN of a compound with moments on an open d shell can be several times too narrow.", "Its Ce comes out tetravalent, with no moment, which is doubtful in a compound without N, O, F or Cl: in our tests Ce was trivalent in all 30 such compounds that had a gap and a measured structure, though most of their formulas ask for that. So the real crystal, if it exists, may have moments on Ce, and then a narrower gap or none, whatever the method's usual error."]}}